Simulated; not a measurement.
{"formula": "BiMnGeO5", "space_group": "C2/c", "property": "electronic permittivity and Born charges", "method": {"name": "HSE06 perturbation theory, with the ions held, on the structure from r²SCAN+U (U = 1.7 eV on Mn), in its magnetic order", "program": "dft", "known_error": "In our tests of HSE06 on 15 magnetic insulators, beside four in which it gave no value or didn't finish, the electronic permittivity was typically 6% from the measured one, and no crystal's mean error was much over 10%, except in two compounds of Eu, whose values were 20 and 51% too high."}, "notes": ["The indices and the reflectance, at normal incidence, hold well below the gap and above the vibrations, and the polarisability is by Clausius and Mossotti's relation. A single permittivity is a mean over directions, and the single index and the reflectance follow from the mean electronic permittivity. The principal indices are listed lowest first, and the birefringence is their spread.", "Tensors have x along a and y in the plane of a and b, and a Born tensor is that of the atom at its site's listed position, with a row for each direction of the field. An element's sites are numbered in the structure's order.", "The values leave out spin–orbit coupling.", "The remaining notes are on the crystal's structure and ground state.", "In our tests on oxides, the gap in r²SCAN with a U missed measured ones by 0.5 eV on average, and was about as often too wide as too narrow.", "r²SCAN+U can choose the wrong magnetic order, or give one to a crystal that really has none."], "caution": "Some of these results are doubtful; see the notes after them.", "structure": {"cell": {"a": 6.609, "b": 9.536, "c": 6.959, "beta": 113.32}, "sites": [["Bi", "4e", 0, 0.3063, 0.25], ["Mn", "4a", 0, 0, 0], ["Ge", "4e", 0, 0.6619, 0.25], ["O", "4e", 0, 0.0797, 0.25], ["O", "8f", 0.1079, 0.2287, 0.6084], ["O", "8f", 0.1966, 0.4447, 0.9354]], "relaxed_in": "r²SCAN+U (U = 1.7 eV on Mn)", "starting_structure": "a calculated one from the Alexandria database"}, "values": {"electronic_permittivity": 4.79, "refractive_index": 2.19, "principal_refractive_indices": [2.148, 2.17, 2.244], "birefringence": 0.096, "reflectance_below_the_gap": 0.139, "electronic_polarisability_Å3_per_formula_unit": 13.4, "electronic_permittivity_tensor": [[4.77, 0, 0.13], [0, 4.61, 0], [0.13, 0, 4.98]], "born_charges_e": [{"site": "Bi", "mean": 4.68, "tensor": [[4.25, 0, 0.96], [0, 4.84, 0], [0.98, 0, 4.96]]}, {"site": "Mn", "mean": 3.67, "tensor": [[4.13, -0.15, -0.13], [-0.21, 3.05, 1.03], [0.13, 1.18, 3.82]]}, {"site": "Ge", "mean": 3.64, "tensor": [[3.82, 0, -0.12], [0, 3.62, 0], [-0.6, 0, 3.47]]}, {"site": "O1", "mean": -2.47, "tensor": [[-1.33, 0, 0.74], [0, -2.97, 0], [0.84, 0, -3.09]]}, {"site": "O2", "mean": -2.5, "tensor": [[-2.68, 0.56, -0.05], [0.39, -2.0, -0.26], [-0.03, 0.03, -2.81]]}, {"site": "O3", "mean": -2.26, "tensor": [[-2.76, -0.54, -0.68], [-0.44, -2.27, -0.01], [-0.64, -0.12, -1.77]]}]}, "ground_state": {"method": "r²SCAN+U", "program": "dft", "energy_above_hull_meV_per_atom": 16, "magnetic_order": "antiferromagnetic"}, "notes_on_the_results": {"notes": ["The structure's stability wasn't tested in HSE06. In r²SCAN+U a vibration at Γ is imaginary, at 45i cm⁻¹."]}, "run_times": {"this_property": ["HSE06 single point (32 atoms, 12 k-points, spin-polarised): 5.8 min on 16 vCPUs (Intel Xeon).", "HSE06 DFPT permittivity and Born charges with their ground state (32 atoms, 12 k-points, further k-points of its own for the field's response, spin-polarised): 7.0 min on 32 vCPUs (AMD EPYC).", "Together these used 5.3 vCPU-hours."]}}